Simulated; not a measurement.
{"material": "amorphous Hf₀.₆La₀.₄O₁.₅₄N₀.₁₇ on GaAs", "family": "amorphous insulators on silicon, germanium and other cubic channels", "design": {"channel": "GaAs", "host": "Hf", "guest": "La", "share": 0.4, "nitrogen": 0.1}, "what": "one periodic stack of amorphous Hf₀.₆La₀.₄O₁.₅₄N₀.₁₇ and GaAs(001), with two interfaces", "formula": "Ga48Hf27La18As40N8O81", "method": "A stack is periodic, with two abrupt interfaces on GaAs(001), and has no native oxide, interlayer, hydrogen or fixed charge. Both of the channel's faces end in Ga. The insulator has just enough extra anions to take the electrons of the faces' cut bonds. The insulator was melted and quenched between the faces by the learned potential PET-MAD, with every mass set to 25 u, under restraints that keep the channel whole, its back bonds free of anions, the anions apart and the film unpolarised. Then r²SCAN relaxed it for up to about eight steps at one k-point, with the channel's inner planes held, and lined up the two sides by the potentials at their atoms. The insulator's edges are medians over 6 cells of the glass alone, which PET-MAD quenched and r²SCAN relaxed. They are from PBE0 with 1/ε∞ of exact exchange, in one snapshot of PET-MAD's zero-point and 300 K vibrations. The channel's edges are HSE06's at r²SCAN's lattice, with the valence edge raised as spin–orbit coupling raises r²SCAN's. The code is our DFT code, but for the channel's lattice and spin–orbit shift and the glass's ε∞, which are VASP's.", "check_against_measurements": {"summary": "This method failed its check, against internal photoemission from one group on 12 channels and photoemission from seven groups on silicon. Between channels, a change in the insulator's conduction edge over the channel's valence edge was 0.68 eV off (root mean square), where 0.5 was allowed and predicting no change gives 0.70. A change of insulator was 0.69 eV off for electrons, against 0.64, and 0.87 for holes, against 0.92. Without silica, both were about twice as far off as predicting no change. Against internal photoemission, the conduction edges of insulators other than silica lay 0.5 eV too low on silicon, on average, and 0.5 eV too high on germanium. Barriers for holes were 0.7 eV too high on average, and Al₂O₃'s and HfO₂'s on silicon 0.9 to 2.3 eV too high. Nine of the alloy channels weren't compared, SiGe among them. The channel's gap, which the barrier for electrons subtracts, is unchecked, as are the density, the permittivity and the bonds.", "properties": {}}, "caveats": ["The potential feels no long-range field, and it sets where the ions near the interface end up, and so the interface's dipole. Melting eight pairs again in r²SCAN moved their mean barriers by up to 0.7 eV, and the standard errors leave that out.", "A stack has a gap if r²SCAN gives it over 0.3 eV at its one k-point. The others are averaged in, and the mean is unsound if they are the majority.", "By our own rule, a cell is partly crystallised if its cations' strongest Bragg peak is over half a perfect crystal's. Glassy ones have 0.15 to 0.4 of it, and some lie between.", "The hybrid's gaps of these glasses can miss those of real films by about 2 eV either way. Silica's is 9.9 eV against a measured 8.9 (Afanas'ev and Stesmans, 2000)."], "this_stack": {"electron_barrier_ev": 2.219, "hole_barrier_ev": 1.389, "r2scan_gap_at_one_k_point_ev": 1.533}, "mean_of_all_stacks": {"electron_barrier_ev": 1.958, "hole_barrier_ev": 1.652, "percent_with_a_gap": 90.0}, "partly_crystallised": false, "strongest_bragg_peak_of_the_cations": 0.234, "mean_atom_of_the_channel_faces": {"bonds_to_insulator_anions": 1.812, "bonds_to_insulator_cations": 0.062, "bonds_along_the_face": 0.0, "share_with_under_four_bonds": 0.188}, "largest_force_left_ev_angstrom": 0.148, "quench_ps": 13.8, "structure_from_learned_potential": {"lattice_angstrom": [[11.336, 0.0, 0.0], [0.0, 11.336, 0.0], [0.0, 0.0, 31.968]], "sites_fractional": [["Ga", 0.0287, 0.0134, 0.4375], ["Ga", 0.2906, 0.2735, 0.4311], ["Ga", 0.0028, 0.4925, 0.4337], ["Ga", 0.2742, 0.7957, 0.453], ["Ga", 0.4966, 0.9831, 0.4406], ["Ga", 0.7756, 0.2934, 0.446], ["Ga", 0.5039, 0.4912, 0.44], ["Ga", 0.711, 0.6979, 0.4631], ["As", 0.137, 0.3761, 0.3935], ["As", 0.3877, 0.1194, 0.3933], ["As", 0.1336, 0.8695, 0.3979], ["As", 0.3729, 0.6347, 0.4055], ["As", 0.6361, 0.3781, 0.3958], ["As", 0.8734, 0.1292, 0.4053], ["As", 0.6299, 0.8503, 0.4057], ["As", 0.8679, 0.6331, 0.4043], ["Ga", 0.9994, 0.2471, 0.3547], ["Ga", 0.2509, 0.0013, 0.3528], ["Ga", 0.9965, 0.7501, 0.3557], ["Ga", 0.2584, 0.5115, 0.3543], ["Ga", 0.5065, 0.253, 0.3527], ["Ga", 0.7486, 0.9925, 0.3592], ["Ga", 0.5001, 0.7468, 0.3568], ["Ga", 0.7571, 0.508, 0.3542], ["As", 0.125, 0.125, 0.3103], ["As", 0.375, 0.375, 0.3103], ["As", 0.125, 0.625, 0.3103], ["As", 0.375, 0.875, 0.3103], ["As", 0.625, 0.125, 0.3103], ["As", 0.875, 0.375, 0.3103], ["As", 0.625, 0.625, 0.3103], ["As", 0.875, 0.875, 0.3103], ["Ga", 0.0, 0.0, 0.266], ["Ga", 0.25, 0.25, 0.266], ["Ga", 0.0, 0.5, 0.266], ["Ga", 0.25, 0.75, 0.266], ["Ga", 0.5, 0.0, 0.266], ["Ga", 0.75, 0.25, 0.266], ["Ga", 0.5, 0.5, 0.266], ["Ga", 0.75, 0.75, 0.266], ["As", 0.125, 0.375, 0.2216], ["As", 0.375, 0.125, 0.2216], ["As", 0.125, 0.875, 0.2216], ["As", 0.375, 0.625, 0.2216], ["As", 0.625, 0.375, 0.2216], ["As", 0.875, 0.125, 0.2216], ["As", 0.625, 0.875, 0.2216], ["As", 0.875, 0.625, 0.2216], ["Ga", 0.0, 0.25, 0.1773], ["Ga", 0.25, 0.0, 0.1773], ["Ga", 0.0, 0.75, 0.1773], ["Ga", 0.25, 0.5, 0.1773], ["Ga", 0.5, 0.25, 0.1773], ["Ga", 0.75, 0.0, 0.1773], ["Ga", 0.5, 0.75, 0.1773], ["Ga", 0.75, 0.5, 0.1773], ["As", 0.125, 0.125, 0.133], ["As", 0.375, 0.375, 0.133], ["As", 0.125, 0.625, 0.133], ["As", 0.375, 0.875, 0.133], ["As", 0.625, 0.125, 0.133], ["As", 0.875, 0.375, 0.133], ["As", 0.625, 0.625, 0.133], ["As", 0.875, 0.875, 0.133], ["Ga", 0.999, 0.0026, 0.0862], ["Ga", 0.2466, 0.2519, 0.0895], ["Ga", 0.9978, 0.5018, 0.0888], ["Ga", 0.2462, 0.7494, 0.0886], ["Ga", 0.5021, 0.004, 0.0888], ["Ga", 0.7553, 0.244, 0.0867], ["Ga", 0.5018, 0.4997, 0.0896], ["Ga", 0.7496, 0.7506, 0.0896], ["As", 0.1182, 0.3708, 0.0458], ["As", 0.3742, 0.1325, 0.0434], ["As", 0.1146, 0.8662, 0.0397], ["As", 0.3724, 0.6223, 0.0455], ["As", 0.6258, 0.3731, 0.0462], ["As", 0.8844, 0.1262, 0.0365], ["As", 0.6382, 0.8864, 0.0448], ["As", 0.8664, 0.6228, 0.0447], ["Ga", 0.9903, 0.2809, 0.9906], ["Ga", 0.2806, 0.9677, 0.0102], ["Ga", 0.9658, 0.7522, 0.9953], ["Ga", 0.2499, 0.4833, 0.0034], ["Ga", 0.4851, 0.2751, 0.0004], ["Ga", 0.7766, 0.9821, 0.9926], ["Ga", 0.4766, 0.7847, 0.0153], ["Ga", 0.756, 0.4822, 0.9991], ["N", 0.0662, 0.2986, 0.9373], ["O", 0.3452, 0.6541, 0.6651], ["O", 0.0589, 0.648, 0.7969], ["O", 0.3406, 0.3668, 0.8879], ["O", 0.3115, 0.5045, 0.512], ["O", 0.9708, 0.264, 0.5476], ["O", 0.7571, 0.1089, 0.8586], ["Hf", 0.341, 0.334, 0.5196], ["Hf", 0.6746, 0.9658, 0.8933], ["O", 0.7272, 0.1632, 0.6378], ["Hf", 0.2318, 0.6899, 0.7855], ["O", 0.0332, 0.8963, 0.854], ["Hf", 0.2753, 0.0516, 0.5031], ["O", 0.0704, 0.2966, 0.8317], ["N", 0.4387, 0.8239, 0.6203], ["O", 0.9711, 0.7826, 0.6786], ["Hf", 0.7536, 0.1943, 0.6984], ["O", 0.0811, 0.4725, 0.5662], ["O", 0.9789, 0.6627, 0.9457], ["La", 0.8684, 0.932, 0.8069], ["La", 0.6728, 0.5132, 0.7528], ["Hf", 0.7943, 0.6932, 0.5719], ["Hf", 0.5883, 0.1818, 0.515], ["La", 0.2991, 0.4898, 0.7032], ["O", 0.8191, 0.5936, 0.6311], ["O", 0.486, 0.4059, 0.7502], ["O", 0.5855, 0.8662, 0.6905], ["La", 0.4821, 0.4768, 0.9297], ["O", 0.6754, 0.1134, 0.5612], ["O", 0.0973, 0.5818, 0.698], ["O", 0.416, 0.3577, 0.4579], ["O", 0.1466, 0.3707, 0.6558], ["O", 0.7654, 0.9947, 0.6932], ["O", 0.4139, 0.1513, 0.5242], ["Hf", 0.4215, 0.8002, 0.6934], ["La", 0.6184, 0.9821, 0.6221], ["Hf", 0.1817, 0.5994, 0.5295], ["La", 0.9593, 0.4752, 0.8203], ["Hf", 0.1751, 0.2207, 0.7889], ["O", 0.6121, 0.3072, 0.8638], ["O", 0.6673, 0.5424, 0.9538], ["O", 0.752, 0.8281, 0.6098], ["O", 0.5694, 0.6075, 0.8075], ["N", 0.6085, 0.6011, 0.5813], ["O", 0.1388, 0.0489, 0.7941], ["Hf", 0.244, 0.9598, 0.7461], ["Hf", 0.6172, 0.9958, 0.7358], ["O", 0.297, 0.9188, 0.683], ["Hf", 0.9988, 0.6962, 0.7371], ["N", 0.8701, 0.3902, 0.9713], ["N", 0.3895, 0.8838, 0.9808], ["O", 0.7263, 0.0624, 0.9449], ["O", 0.3806, 0.3979, 0.9852], ["Hf", 0.4496, 0.2336, 0.7429], ["La", 0.7418, 0.2653, 0.9206], ["Hf", 0.9529, 0.4242, 0.5231], ["O", 0.4388, 0.9351, 0.7473], ["O", 0.8739, 0.5085, 0.8876], ["O", 0.5386, 0.1697, 0.7959], ["O", 0.931, 0.3193, 0.6226], ["La", 0.2011, 0.6709, 0.9011], ["N", 0.5699, 0.1542, 0.7076], ["O", 0.6958, 0.3663, 0.5914], ["O", 0.7334, 0.3776, 0.688], ["La", 0.7807, 0.6949, 0.917], ["O", 0.6317, 0.6079, 0.6886], ["Hf", 0.1687, 0.3083, 0.8866], ["O", 0.2663, 0.8693, 0.8977], ["O", 0.6118, 0.5612, 0.4794], ["O", 0.7117, 0.307, 0.5002], ["La", 0.4405, 0.1778, 0.8641], ["O", 0.2802, 0.873, 0.8067], ["Hf", 0.4307, 0.6458, 0.6082], ["O", 0.1188, 0.0476, 0.71], ["O", 0.8853, 0.5528, 0.7428], ["La", 0.455, 0.2751, 0.62], ["La", 0.0943, 0.6832, 0.632], ["Hf", 0.7024, 0.2182, 0.8124], ["O", 0.8524, 0.8498, 0.9717], ["O", 0.5084, 0.3487, 0.5419], ["O", 0.9174, 0.0582, 0.5931], ["O", 0.107, 0.4828, 0.879], ["O", 0.2697, 0.6432, 0.5832], ["O", 0.1229, 0.3083, 0.7379], ["La", 0.9748, 0.0039, 0.6639], ["La", 0.9573, 0.4104, 0.6899], ["O", 0.2312, 0.2275, 0.4842], ["La", 0.7667, 0.7619, 0.6813], ["O", 0.7725, 0.8437, 0.8657], ["O", 0.1279, 0.882, 0.6188], ["O", 0.3144, 0.6553, 0.8393], ["O", 0.3324, 0.2777, 0.8054], ["Hf", 0.6699, 0.4956, 0.6389], ["O", 0.9298, 0.2026, 0.6965], ["O", 0.094, 0.0184, 0.4891], ["O", 0.2578, 0.517, 0.7731], ["O", 0.1462, 0.8065, 0.744], ["O", 0.2947, 0.1389, 0.7421], ["O", 0.1737, 0.5398, 0.9576], ["O", 0.1443, 0.1485, 0.6314], ["O", 0.6013, 0.0829, 0.4668], ["O", 0.8656, 0.7999, 0.7548], ["Hf", 0.3055, 0.9461, 0.6174], ["O", 0.2266, 0.1369, 0.8701], ["O", 0.4078, 0.6709, 0.9191], ["O", 0.4249, 0.0755, 0.6201], ["O", 0.2405, 0.9843, 0.5579], ["O", 0.7586, 0.1208, 0.7629], ["O", 0.1893, 0.7499, 0.4993], ["O", 0.7819, 0.367, 0.7959], ["Hf", 0.6442, 0.4708, 0.5393], ["O", 0.3514, 0.2844, 0.6861], ["La", 0.4101, 0.4756, 0.8177], ["Hf", 0.4371, 0.8472, 0.9209], ["Hf", 0.1003, 0.3021, 0.5997], ["La", 0.0334, 0.9236, 0.5543], ["O", 0.9075, 0.38, 0.4619], ["N", 0.3625, 0.9283, 0.4694], ["Hf", 0.823, 0.2108, 0.5882], ["La", 0.4961, 0.8076, 0.8087], ["O", 0.658, 0.9082, 0.7884], ["O", 0.0603, 0.5289, 0.4873], ["O", 0.6174, 0.8271, 0.9309], ["O", 0.9741, 0.7269, 0.571], ["O", 0.275, 0.3091, 0.5772], ["O", 0.481, 0.4767, 0.6367], ["O", 0.7622, 0.7519, 0.5131], ["Hf", 0.1868, 0.206, 0.6897], ["Hf", 0.9979, 0.4792, 0.9328], ["N", 0.5021, 0.971, 0.8765], ["Hf", 0.1856, 0.9642, 0.8511], ["O", 0.5544, 0.2708, 0.9481], ["O", 0.8181, 0.5213, 0.5399], ["O", 0.381, 0.7083, 0.7473]]}, "structure_after_r2scan": {"lattice_angstrom": [[11.336, 0.0, 0.0], [0.0, 11.336, 0.0], [0.0, 0.0, 31.968]], "sites_fractional": [["Ga", 0.0278, 0.0144, 0.4367], ["Ga", 0.2886, 0.272, 0.431], ["Ga", 0.002, 0.4909, 0.4336], ["Ga", 0.2721, 0.7971, 0.4532], ["Ga", 0.4958, 0.9844, 0.4407], ["Ga", 0.7737, 0.2934, 0.4462], ["Ga", 0.5011, 0.4912, 0.4401], ["Ga", 0.707, 0.6967, 0.4639], ["As", 0.1364, 0.3758, 0.3932], ["As", 0.3876, 0.1198, 0.3931], ["As", 0.1326, 0.87, 0.3971], ["As", 0.3709, 0.6346, 0.4058], ["As", 0.6344, 0.378, 0.3958], ["As", 0.872, 0.1296, 0.4049], ["As", 0.629, 0.8493, 0.4061], ["As", 0.8677, 0.6314, 0.404], ["Ga", 0.999, 0.2467, 0.3549], ["Ga", 0.251, 0.0013, 0.353], ["Ga", 0.9959, 0.7494, 0.3557], ["Ga", 0.2586, 0.5113, 0.3545], ["Ga", 0.5064, 0.2533, 0.3527], ["Ga", 0.7471, 0.9912, 0.3596], ["Ga", 0.4992, 0.7464, 0.3571], ["Ga", 0.7562, 0.5071, 0.3544], ["As", 0.125, 0.125, 0.3103], ["As", 0.375, 0.375, 0.3103], ["As", 0.125, 0.625, 0.3103], ["As", 0.375, 0.875, 0.3103], ["As", 0.625, 0.125, 0.3103], ["As", 0.875, 0.375, 0.3103], ["As", 0.625, 0.625, 0.3103], ["As", 0.875, 0.875, 0.3103], ["Ga", 0.0, 0.0, 0.266], ["Ga", 0.25, 0.25, 0.266], ["Ga", 0.0, 0.5, 0.266], ["Ga", 0.25, 0.75, 0.266], ["Ga", 0.5, 0.0, 0.266], ["Ga", 0.75, 0.25, 0.266], ["Ga", 0.5, 0.5, 0.266], ["Ga", 0.75, 0.75, 0.266], ["As", 0.125, 0.375, 0.2216], ["As", 0.375, 0.125, 0.2216], ["As", 0.125, 0.875, 0.2216], ["As", 0.375, 0.625, 0.2216], ["As", 0.625, 0.375, 0.2216], ["As", 0.875, 0.125, 0.2216], ["As", 0.625, 0.875, 0.2216], ["As", 0.875, 0.625, 0.2216], ["Ga", 0.0, 0.25, 0.1773], ["Ga", 0.25, 0.0, 0.1773], ["Ga", 0.0, 0.75, 0.1773], ["Ga", 0.25, 0.5, 0.1773], ["Ga", 0.5, 0.25, 0.1773], ["Ga", 0.75, 0.0, 0.1773], ["Ga", 0.5, 0.75, 0.1773], ["Ga", 0.75, 0.5, 0.1773], ["As", 0.125, 0.125, 0.133], ["As", 0.375, 0.375, 0.133], ["As", 0.125, 0.625, 0.133], ["As", 0.375, 0.875, 0.133], ["As", 0.625, 0.125, 0.133], ["As", 0.875, 0.375, 0.133], ["As", 0.625, 0.625, 0.133], ["As", 0.875, 0.875, 0.133], ["Ga", 0.9991, 0.002, 0.0861], ["Ga", 0.2467, 0.2515, 0.0894], ["Ga", 0.9977, 0.5014, 0.0885], ["Ga", 0.2472, 0.7493, 0.0883], ["Ga", 0.5019, 0.0031, 0.0885], ["Ga", 0.7557, 0.2436, 0.0866], ["Ga", 0.5013, 0.5, 0.0893], ["Ga", 0.7501, 0.7502, 0.0894], ["As", 0.1163, 0.3692, 0.0459], ["As", 0.374, 0.132, 0.0438], ["As", 0.1139, 0.8645, 0.0401], ["As", 0.3728, 0.6224, 0.0448], ["As", 0.625, 0.372, 0.0464], ["As", 0.8848, 0.1265, 0.0369], ["As", 0.6384, 0.8857, 0.0448], ["As", 0.8652, 0.6206, 0.0446], ["Ga", 0.9898, 0.2804, 0.9899], ["Ga", 0.2786, 0.9684, 0.0104], ["Ga", 0.9653, 0.7518, 0.9958], ["Ga", 0.2484, 0.4826, 0.0038], ["Ga", 0.4834, 0.2735, 0.0006], ["Ga", 0.7755, 0.9813, 0.9932], ["Ga", 0.4786, 0.7842, 0.0138], ["Ga", 0.7548, 0.4798, 0.9989], ["N", 0.0661, 0.2973, 0.937], ["O", 0.3416, 0.6554, 0.6645], ["O", 0.0561, 0.6487, 0.7972], ["O", 0.3396, 0.3687, 0.8875], ["O", 0.3098, 0.5043, 0.5104], ["O", 0.9677, 0.2662, 0.5473], ["O", 0.7555, 0.1049, 0.8589], ["Hf", 0.3387, 0.3336, 0.5189], ["Hf", 0.6731, 0.9638, 0.8944], ["O", 0.7267, 0.1637, 0.6383], ["Hf", 0.2288, 0.6906, 0.7858], ["O", 0.0314, 0.8973, 0.8539], ["Hf", 0.2732, 0.0511, 0.5031], ["O", 0.0688, 0.2983, 0.8308], ["N", 0.4359, 0.8268, 0.6203], ["O", 0.9686, 0.7816, 0.6786], ["Hf", 0.7504, 0.1936, 0.6991], ["O", 0.0786, 0.4746, 0.5658], ["O", 0.9775, 0.6621, 0.9465], ["La", 0.8639, 0.9303, 0.8073], ["La", 0.6718, 0.5106, 0.7533], ["Hf", 0.7914, 0.6939, 0.5728], ["Hf", 0.5867, 0.1823, 0.5147], ["La", 0.2991, 0.4905, 0.7033], ["O", 0.816, 0.5942, 0.6312], ["O", 0.4838, 0.4061, 0.75], ["O", 0.5817, 0.8655, 0.6909], ["La", 0.4782, 0.4775, 0.9308], ["O", 0.6716, 0.1157, 0.5614], ["O", 0.0948, 0.5822, 0.6978], ["O", 0.4148, 0.3561, 0.4567], ["O", 0.1448, 0.3706, 0.6552], ["O", 0.761, 0.995, 0.6931], ["O", 0.4119, 0.1514, 0.5226], ["Hf", 0.4177, 0.8008, 0.6933], ["La", 0.6156, 0.9842, 0.6222], ["Hf", 0.1808, 0.5989, 0.5287], ["La", 0.9575, 0.4754, 0.8204], ["Hf", 0.1724, 0.2217, 0.7879], ["O", 0.613, 0.3055, 0.864], ["O", 0.665, 0.5413, 0.9544], ["O", 0.7496, 0.8294, 0.6099], ["O", 0.565, 0.6073, 0.807], ["N", 0.6074, 0.6015, 0.5818], ["O", 0.1364, 0.0503, 0.7942], ["Hf", 0.2409, 0.9603, 0.7462], ["Hf", 0.613, 0.9943, 0.7362], ["O", 0.294, 0.9199, 0.6829], ["Hf", 0.9971, 0.6962, 0.7369], ["N", 0.8684, 0.3874, 0.9711], ["N", 0.3907, 0.8878, 0.9815], ["O", 0.7247, 0.0611, 0.9459], ["O", 0.378, 0.395, 0.986], ["Hf", 0.4468, 0.2336, 0.7431], ["La", 0.7389, 0.2636, 0.9215], ["Hf", 0.9507, 0.4258, 0.5229], ["O", 0.4353, 0.9354, 0.7476], ["O", 0.8721, 0.5117, 0.888], ["O", 0.5371, 0.1699, 0.7962], ["O", 0.9292, 0.3199, 0.6226], ["La", 0.1988, 0.673, 0.9016], ["N", 0.5675, 0.1536, 0.7082], ["O", 0.691, 0.3666, 0.5921], ["O", 0.7315, 0.3769, 0.6884], ["La", 0.7786, 0.6947, 0.9184], ["O", 0.6294, 0.607, 0.6895], ["Hf", 0.1675, 0.3087, 0.8862], ["O", 0.2636, 0.871, 0.8981], ["O", 0.6085, 0.5618, 0.4792], ["O", 0.7093, 0.3075, 0.4998], ["La", 0.4397, 0.179, 0.865], ["O", 0.2762, 0.8736, 0.8069], ["Hf", 0.4279, 0.6485, 0.608], ["O", 0.1165, 0.0489, 0.7096], ["O", 0.8831, 0.553, 0.743], ["La", 0.4526, 0.2772, 0.6189], ["La", 0.0917, 0.6816, 0.6317], ["Hf", 0.7006, 0.2159, 0.8132], ["O", 0.8539, 0.851, 0.9725], ["O", 0.5058, 0.3494, 0.5408], ["O", 0.915, 0.0591, 0.5926], ["O", 0.1051, 0.4829, 0.8797], ["O", 0.2685, 0.6448, 0.582], ["O", 0.1207, 0.3087, 0.7369], ["La", 0.971, 0.0039, 0.6637], ["La", 0.9567, 0.4084, 0.6907], ["O", 0.2275, 0.2275, 0.4834], ["La", 0.7641, 0.7622, 0.6819], ["O", 0.7691, 0.8407, 0.8665], ["O", 0.1243, 0.8821, 0.6186], ["O", 0.3115, 0.6558, 0.8396], ["O", 0.3293, 0.2766, 0.8051], ["Hf", 0.667, 0.4964, 0.6398], ["O", 0.926, 0.2009, 0.6966], ["O", 0.0937, 0.0174, 0.4878], ["O", 0.2533, 0.5176, 0.7734], ["O", 0.1435, 0.8069, 0.744], ["O", 0.2924, 0.1387, 0.7414], ["O", 0.1722, 0.5402, 0.9583], ["O", 0.1431, 0.1488, 0.6304], ["O", 0.6023, 0.0819, 0.4667], ["O", 0.8646, 0.8014, 0.7541], ["Hf", 0.302, 0.9482, 0.6175], ["O", 0.225, 0.1375, 0.871], ["O", 0.4052, 0.6728, 0.9204], ["O", 0.4212, 0.0774, 0.6198], ["O", 0.2401, 0.9826, 0.5574], ["O", 0.7563, 0.1184, 0.7637], ["O", 0.1851, 0.7501, 0.4984], ["O", 0.7813, 0.3642, 0.7965], ["Hf", 0.6417, 0.4717, 0.5399], ["O", 0.3503, 0.2853, 0.6858], ["La", 0.4067, 0.4754, 0.8176], ["Hf", 0.4337, 0.8494, 0.9214], ["Hf", 0.098, 0.3035, 0.5993], ["La", 0.0315, 0.922, 0.5543], ["O", 0.9062, 0.3791, 0.4612], ["N", 0.3613, 0.9289, 0.469], ["Hf", 0.8205, 0.2116, 0.5885], ["La", 0.4924, 0.8057, 0.8091], ["O", 0.6546, 0.9052, 0.7882], ["O", 0.0588, 0.5289, 0.4865], ["O", 0.6141, 0.8265, 0.9322], ["O", 0.9714, 0.7264, 0.5703], ["O", 0.2719, 0.3101, 0.5762], ["O", 0.4781, 0.4773, 0.6373], ["O", 0.7576, 0.7517, 0.5136], ["Hf", 0.1861, 0.2058, 0.6889], ["Hf", 0.9966, 0.4805, 0.9329], ["N", 0.5013, 0.9717, 0.877], ["Hf", 0.1828, 0.9659, 0.8513], ["O", 0.55, 0.2681, 0.9479], ["O", 0.8152, 0.5213, 0.5396], ["O", 0.3762, 0.7078, 0.747]]}, "definitions": "The barrier for holes is the channel's valence edge less the insulator's, and that for electrons is the insulator's conduction edge less the channel's. By our own rule, the glass's valence edge passes over one filled level for every 20 anions, which in oxides usually puts it 0.2 to 0.7 eV under the highest, and with nitrogen can put it further. Its conduction edge passes over up to as many empty levels that are spread over fewer than ten atoms.", "run_times": ["r²SCAN and HSE06 on the channel's crystal in our DFT code (8 atoms): 46 s on 16 vCPUs (Intel Xeon).", "melt, quench and vibrations of the glass with PET-MAD, 6 runs (95 atoms): 2,082 to 2,188 s each on 4 vCPUs (AMD EPYC).", "r²SCAN relaxation of the glass in our DFT code, 6 runs (95 atoms): 188 to 1,425 s each on 16 vCPUs (AMD EPYC, Intel Xeon).", "levels of the glass in our DFT code, once with HSE06 and twice with dielectric-dependent PBE0, 6 runs (95 atoms): 432 to 1,003 s each on 16 vCPUs (AMD EPYC, Intel Xeon).", "melt and quench of the insulator on the channel with PET-MAD, 10 runs (222 atoms): 527 to 1,521 s each on 16 vCPUs (AMD EPYC, Intel Xeon).", "r²SCAN relaxation of the stack in our DFT code, 10 runs (222 atoms): 292 to 665 s each on 16 vCPUs (AMD EPYC, Intel Xeon)."]}